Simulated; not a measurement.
{"formula": "CdZnSe2", "space_group": "I-42d", "property": "shifts of the vibrations at Γ with pressure", "method": {"name": "harmonic modes at Γ, from force constants by displacements in r²SCAN+rVV10, in cells with 2% less and more volume, with the shape and atoms relaxed", "program": "The DFT code, with our own scripts for the modes and their slopes", "known_error": "In our tests on 14 insulators without moments, half of 62 measured slopes, all under 10 cm⁻¹ per GPa, were met within 0.4, and nine in ten within 1.1."}, "notes": ["A Grüneisen parameter is −d ln ν/d ln V, and a slope is that times the frequency over the bulk modulus, both at zero pressure and 0 K.", "Under 50 cm⁻¹ neither a Grüneisen parameter nor a slope counts as a value, since a small error in the forces can change them much.", "In our tests, two codes' Grüneisen parameters differed by up to 0.15 for lines above 170 cm⁻¹, and mostly by up to 0.4 for those from 90 to 150, and none under 90 was compared. For a line near 90 cm⁻¹ that pressure softens fast, they were −5.9 and −4.4.", "Polar modes are taken at their transverse frequencies.", "The remaining notes are on the crystal's structure and ground state.", "The gap in r²SCAN+rVV10 is typically 20 to 30% too narrow, by our tests."], "values": {"highest_mode_slope_cm-1_per_GPa": 7.2, "highest_mode_gruneisen_parameter": 1.99, "least_gruneisen_parameter_of_modes_from_50_cm-1": -0.7, "modes": [{"frequency_cm-1": 49, "symmetry": "E", "allowed_in": "Raman and infrared", "gruneisen_parameter": null, "slope_cm-1_per_GPa": null, "kinetic_energy_and_motion": "Cd 58%, Se 31%"}, {"frequency_cm-1": 62, "symmetry": "B1", "allowed_in": "Raman", "gruneisen_parameter": -0.7, "slope_cm-1_per_GPa": -0.7, "kinetic_energy_and_motion": "Cd 58%, Se 23%, Zn 19%"}, {"frequency_cm-1": 64, "symmetry": "B2", "allowed_in": "Raman and infrared", "gruneisen_parameter": -0.7, "slope_cm-1_per_GPa": -0.7, "kinetic_energy_and_motion": "Cd 39%, Zn 33%, Se 27%"}, {"frequency_cm-1": 79, "symmetry": "E", "allowed_in": "Raman and infrared", "gruneisen_parameter": -0.6, "slope_cm-1_per_GPa": -0.8, "kinetic_energy_and_motion": "Zn 46%, Se 34%, Cd 20%"}, {"frequency_cm-1": 153, "symmetry": "E", "allowed_in": "Raman and infrared", "gruneisen_parameter": 1.3, "slope_cm-1_per_GPa": 3.3, "kinetic_energy_and_motion": "Cd 52%, Zn 36%"}, {"frequency_cm-1": 170, "symmetry": "B1", "allowed_in": "Raman", "gruneisen_parameter": 1.04, "slope_cm-1_per_GPa": 2.9, "kinetic_energy_and_motion": "Zn 46%, Cd 39%, Se 15%"}, {"frequency_cm-1": 173, "symmetry": "A2", "allowed_in": "neither Raman nor infrared", "gruneisen_parameter": 1.28, "slope_cm-1_per_GPa": 3.6, "kinetic_energy_and_motion": "Se 100%"}, {"frequency_cm-1": 176, "symmetry": "A1", "allowed_in": "Raman", "gruneisen_parameter": 1.38, "slope_cm-1_per_GPa": 4.0, "kinetic_energy_and_motion": "Se 100%"}, {"frequency_cm-1": 177, "symmetry": "B2", "allowed_in": "Raman and infrared", "gruneisen_parameter": 1.51, "slope_cm-1_per_GPa": 4.4, "kinetic_energy_and_motion": "Se 63%, Cd 26%"}, {"frequency_cm-1": 184, "symmetry": "E", "allowed_in": "Raman and infrared", "gruneisen_parameter": 1.66, "slope_cm-1_per_GPa": 5.0, "kinetic_energy_and_motion": "Se 62%, Cd 30%"}, {"frequency_cm-1": 190, "symmetry": "A2", "allowed_in": "neither Raman nor infrared", "gruneisen_parameter": 1.44, "slope_cm-1_per_GPa": 4.5, "kinetic_energy_and_motion": "Se 100%; stretches Zn–Se"}, {"frequency_cm-1": 198, "symmetry": "E", "allowed_in": "Raman and infrared", "gruneisen_parameter": 1.86, "slope_cm-1_per_GPa": 6.1, "kinetic_energy_and_motion": "Se 51%, Zn 43%; stretches Zn–Se"}, {"frequency_cm-1": 211, "symmetry": "E", "allowed_in": "Raman and infrared", "gruneisen_parameter": 2.18, "slope_cm-1_per_GPa": 7.6, "kinetic_energy_and_motion": "Se 63%, Zn 36%; stretches Zn–Se"}, {"frequency_cm-1": 214, "symmetry": "B1", "allowed_in": "Raman", "gruneisen_parameter": 1.84, "slope_cm-1_per_GPa": 6.5, "kinetic_energy_and_motion": "Se 62%, Zn 36%; stretches Zn–Se"}, {"frequency_cm-1": 220, "symmetry": "B2", "allowed_in": "Raman and infrared", "gruneisen_parameter": 1.99, "slope_cm-1_per_GPa": 7.2, "kinetic_energy_and_motion": "Se 63%, Zn 36%; stretches Zn–Se"}], "bulk_modulus_GPa": 61, "percent_change_of_axes_for_1_percent_of_volume": {"a": 0.32, "c": 0.37}}, "structure": {"cell": {"a": 5.895, "c": 11.604}, "sites": [["Cd", "4a", 0, 0, 0], ["Zn", "4b", 0, 0, 0.5], ["Se", "8d", 0.278, 0.25, 0.125]], "relaxed_in": "r²SCAN+rVV10", "starting_structure": "a calculated one from the Alexandria database"}, "ground_state": {"method": "r²SCAN+rVV10", "program": "dft", "energy_above_hull_meV_per_atom": 4, "magnetic_order": "none"}, "notes_on_the_results": {"notes": ["A separate calculation of its harmonic spectrum, by frozen waves, found no imaginary mode at its own wavevectors."]}, "run_times": {"this_property": ["r²SCAN+rVV10 relaxation in a fixed cell, 5 runs (8 atoms, 200 k-points): from 8 s (1 step) to 13 s (3 steps) on 16 vCPUs (AMD EPYC), summing to 49 s.", "r²SCAN+rVV10 finite-difference Γ-point phonons with their ground state, 4 runs (8 atoms): from 45 s (147 k-points) to 1.9 min (432 k-points) on 16 vCPUs (AMD EPYC), summing to 6.4 min.", "Together these used 1.9 vCPU-hours."]}}